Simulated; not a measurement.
{"formula": "AgCu2SbS4", "space_group": "I-42m", "property": "Raman spectrum", "method": {"name": "harmonic modes at Γ, from force constants by perturbation theory in r²SCAN", "program": "The DFT code, with our own scripts for the modes and their symmetries", "known_error": "In our tests on 8 metals, half of 23 measured Raman lines were met within 2.1%, but three were 13 to 15% off."}, "notes": ["Only a few kinds of bond are examined in naming a mode's motion, so it may also stretch others.", "The lines' areas aren't calculated.", "The k-points can move a metal's low modes far: in our tests a denser mesh raised one by half in one metal, and made a large imaginary one real in another.", "The values leave out spin–orbit coupling.", "The remaining notes are on the crystal's structure and ground state.", "r²SCAN puts Cu's and Ag's filled d levels too high, so such a compound's gap is typically 0.6 to 1.1 eV too narrow, and can close."], "caution": "Some of these results are doubtful; see the notes after them.", "values": {"lines_allowed_by_symmetry": 14, "strongest_line_cm-1": null, "strongest_line_percent_of_area": null, "strongest_line_efficiency_1e-9_per_cm_per_sr": null, "total_efficiency_1e-9_per_cm_per_sr": null, "lines": [{"frequency_cm-1": 41, "symmetry": "E", "kinetic_energy_and_motion": "Ag 52%, Cu 33%, S 15%"}, {"frequency_cm-1": 68, "symmetry": "B2", "kinetic_energy_and_motion": "Ag 68%, Sb 22%"}, {"frequency_cm-1": 72, "symmetry": "B1", "kinetic_energy_and_motion": "Cu 91%"}, {"frequency_cm-1": 87, "symmetry": "E", "kinetic_energy_and_motion": "Cu 45%, Sb 39%"}, {"frequency_cm-1": 130, "symmetry": "E", "kinetic_energy_and_motion": "Cu 64%, Ag 17%"}, {"frequency_cm-1": 140, "symmetry": "B2", "kinetic_energy_and_motion": "Cu 68%, Sb 22%"}, {"frequency_cm-1": 216, "symmetry": "E", "kinetic_energy_and_motion": "S 76%, Cu 17%; stretches Cu–S"}, {"frequency_cm-1": 218, "symmetry": "B2", "kinetic_energy_and_motion": "S 80%"}, {"frequency_cm-1": 244, "symmetry": "E", "kinetic_energy_and_motion": "S 82%; stretches Cu–S"}, {"frequency_cm-1": 254, "symmetry": "A1", "kinetic_energy_and_motion": "S 100%"}, {"frequency_cm-1": 276, "symmetry": "B1", "kinetic_energy_and_motion": "S 91%; stretches Cu–S"}, {"frequency_cm-1": 299, "symmetry": "A1", "kinetic_energy_and_motion": "S 100%; stretches Sb–S"}, {"frequency_cm-1": 320, "symmetry": "E", "kinetic_energy_and_motion": "S 80%, Sb 20%; stretches Sb–S"}, {"frequency_cm-1": 328, "symmetry": "B2", "kinetic_energy_and_motion": "S 80%, Sb 20%; stretches Sb–S"}], "optical_modes_by_where_symmetry_allows_them": {"Raman": "2A1 + 2B1", "Raman and infrared": "4B2 + 6E", "neither Raman nor infrared": "A2"}}, "structure": {"cell": {"a": 5.579, "c": 10.71}, "sites": [["Ag", "2a", 0, 0, 0], ["Cu", "4d", 0, 0.5, 0.25], ["Sb", "2b", 0, 0, 0.5], ["S", "8i", 0.2402, 0.2402, 0.3603]], "relaxed_in": "r²SCAN", "starting_structure": "a calculated one from the Alexandria database"}, "ground_state": {"method": "r²SCAN", "program": "dft", "energy_above_hull_meV_per_atom": 18, "magnetic_order": "none"}, "notes_on_the_results": {"notes": ["In r²SCAN the crystal has no gap, so any laser would be in resonance.", "A separate calculation of its harmonic spectrum, by frozen waves, found no imaginary mode at its own wavevectors."]}, "run_times": {"this_property": ["r²SCAN DFPT Γ-point phonons with their ground state (8 atoms, 600 k-points): 12 min on 16 vCPUs (AMD EPYC)."]}}